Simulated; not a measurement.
{"formula": "LaSi5", "space_group": "Immm", "property": "relaxed structure and formation energy", "method": {"name": "r²SCAN", "program": "dft", "known_error": "On alloys and other crystals with few anions or none in our tests, it missed measured formation enthalpies by 0.05 eV per atom and volumes by 1.5% on average. Its competing phases and elements may have used any of our builds. Put on one zero, their energies agreed within 0.13 meV per atom in nine of ten, but about one magnetic run in fifty ended in another state."}, "notes": ["A learned potential took the relaxation's first steps, and DFT finished it. No distortion of lower symmetry was looked for, except any that an order of spins or orbitals brings, so the crystal may be unstable against one.", "The hull is built from a list of measured and predicted phases of these elements, in the same method. Most of those were relaxed by a learned potential and then loosely by DFT, which in a few left the potential's cell as it was.", "The states at the Fermi level are averaged over about 0.1 eV.", "A label such as Si1 counts that element's sites, in the structure's order.", "The formation energy is relative to double hcp La and diamond Si."], "values": {"formation_energy_eV_per_atom": -0.132, "energy_above_hull_meV_per_atom": 220, "cohesive_energy_eV_per_atom": 4.68, "band_gap_eV": 0.0, "states_at_fermi_level_per_eV_per_atom": 0.44, "unenhanced_sommerfeld_coefficient_mJ_per_K2_per_mol_of_atoms": 1.05, "density_g_per_cm3": 4.13, "volume_Å3_per_atom": 18.71, "magnetic_order": "none", "dimensions_of_bonding": 3, "is_polar": false, "nearest_neighbours_Å": {"Si–Si": 2.35, "La–Si": 3.14}, "neighbours": {"La": "14 Si (2 at 3.14, 8 at 3.19 and 4 at 3.32 Å) and 2 La at 3.73 Å", "Si1": "8 Si at 2.78 Å and 2 La at 3.14 Å", "Si2": "5 Si (1 at 2.35, 2 at 2.47 and 2 at 2.78 Å) and 3 La (2 at 3.19 and 1 at 3.32 Å)"}, "lowest_mixture_of_other_formulas": [{"formula": "LaSi2", "space_group": "I4_1/amd", "share_of_atoms": 0.5, "formation_energy_eV_per_atom": -0.705, "structure_is_from": "the Materials Project"}, {"formula": "Si", "share_of_atoms": 0.5}], "energy_above_that_mixture_meV_per_atom": 220}, "measured": ["Measured on LaSi5 (α): band gap 0 eV (a metal, no gap).", "Measured on LaSi5 (C2/m): band gap 0 eV (a metal, no gap)."], "structure": {"cell": {"a": 3.731, "b": 6.282, "c": 9.58}, "sites": [["La", "2a", 0, 0, 0], ["Si", "2d", 0.5, 0, 0.5], ["Si", "8l", 0, 0.1873, 0.3238]], "relaxed_in": "r²SCAN", "before_relaxation": {"source": "a guess, made by putting other elements into a known structure and scaling its cell", "space_group": "Immm", "cell": {"a": 3.83, "b": 6.139, "c": 9.418}, "sites": [["La", "2a", 0, 0, 0], ["Si", "2d", 0.5, 0, 0.5], ["Si", "8l", 0, 0.198, 0.3289]]}}, "notes_on_the_results": {"notes": ["Another structure of this formula, one from the Materials Project in space group C2/m, lies 33 meV per atom below the crystal. That structure has a formation energy of −0.166 eV per atom and 21.0 Å³ per atom, and is listed with 12 atoms in its primitive cell. On its own mesh of k-points, that structure's gap is zero in r²SCAN. The Materials Project or the COD lists a sample in that space group.", "No moments survive from a start with parallel spins."]}, "run_times": {"relaxation_and_ground_state": ["The learned potential PET-MAD, first guess at the structure, which DFT may not use (6 atoms): 9 s on 4 vCPUs (Intel Xeon).", "r²SCAN single point, 4 runs (6 atoms): from 5 s (300 k-points, light settings) to 11 s (864 k-points) on 4 vCPUs (Intel Xeon), summing to 36 s.", "r²SCAN relaxation (6 atoms, 320 k-points, 6 steps): 12 s on 4 vCPUs (Intel Xeon).", "r²SCAN relaxation (6 atoms, 864 k-points, 5 steps): 12 s on 16 vCPUs (Intel Xeon).", "r²SCAN single point with band energies (6 atoms, 384 k-points, bands at 323 k-points): 6 s on 16 vCPUs (Intel Xeon).", "Together these used 8.6 vCPU-minutes."]}}